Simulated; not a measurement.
{"material": "amorphous SiO₂/largely crystalline HfO₂ with an oxide layer of 50% Ca and 50% Sc", "family": "dipole layers between amorphous silica and largely crystalline hafnia", "design": {"dopant": "Sc", "codopant": "Ca", "share": 50}, "added_cations_1e14_per_cm2": {"Ca": 3.63, "Sc": 3.63}, "method": "Learned potentials made this structure. NEP89 quenched the two films, and PET-MAD relaxed them, and then, with every mass set to 25 u, melted the middle of the stack at 5000 K, held it at 3200 K for 4.5 ps, cooled it to 1400 K in 9 ps and then to 100 K, and relaxed it. r²SCAN at 500 eV (PAW, Γ point, dipole correction) then relaxed it for up to 12 steps, towards 0.12 eV/Å. Atoms tagged 0 stayed where the potentials put them, and those tagged 2 moved as one body. The undoped stacks' and crystalline oxides' values were calculated beforehand in the DFT code, with the same PAW files. A threshold shift is the vacuum step of a blank, which is the same stack with a layer of HfO₂, less this stack's.", "check_against_measurements": "This method missed its check: for six elements, differences between mean shifts were 0.32 V off, where 0.25 was allowed and predicting no change gives 0.44. That supports a large change's direction, and not its size. The other quantities are unchecked. No measured shift was compared for Ca. Measured with Sc alone, in other stacks: −0.05 V for a whole film of its oxide, with fixed charge taken out (Adachi et al., ECS Transactions 11(4), 157, 2007).", "limits": "There is no silicon channel, gate metal or fixed charge, and the layer was put at the interface by hand. The potentials have no explicit long-range electrostatics. PET-MAD's energies favour large dipoles more than r²SCAN's do, so it probably exaggerates differences between layers. The slab's free faces can set its gap. The melt's height is fixed by an assumed volume for each oxide, which the added thickness mostly repeats.", "note": "This is one small glass. Its step scatters from glass to glass by 0.6 to 1.2 V, depending on the layer, so only the mean of many is a prediction. A state's shares are as the DFT code divides it among the atoms, and another division would give other shares.", "zero_of_the_shifts": "The blank only adds HfO₂ to HfO₂, which should shift nothing, yet its vacuum step lies 0.26 ± 0.05 V from that of the stack with no layer, for an unknown cause. So the zero of these shifts is unsure by about that much, and those from the blank were mostly more negative than the measured ones.", "threshold_shift_of_all_cells_V": {"mean": -0.496, "standard_error": 0.076, "cells": 128, "mean_from_the_stack_with_no_layer": -0.231}, "r2SCAN": {"vacuum_step_hafnia_less_silica_eV": 1.677, "slab_gap_eV": 1.761, "highest_filled_state_shares": {"O": 0.95, "Si": 0.0, "Hf": 0.04, "Sc": 0.0, "Ca": 0.0}, "lowest_empty_state_shares": {"O": 0.57, "Si": 0.42, "Hf": 0.0, "Sc": 0.0, "Ca": 0.01}, "threshold_shift_V": -2.473, "largest_force_left_eV_per_angstrom": 0.138, "dopants": {"Ca": {"effective_coordination_number": 4.33, "oxygen_bond_angstrom": 2.278, "share_of_its_oxygens_on_Si": 0.7, "share_of_its_oxygens_on_Hf": 0.3}, "Sc": {"effective_coordination_number": 5.64, "oxygen_bond_angstrom": 2.098, "share_of_its_oxygens_on_Si": 0.35, "share_of_its_oxygens_on_Hf": 0.7}}, "Si_O_Si_bridges": 42, "oxygens_on_one_Si": 11, "O_O_bonds": 0}, "structure_from_the_learned_potentials": {"cell_angstrom": [10.5, 10.5, 29.0], "elements": "O Si O O Si O O O Si O O O Si Si O O Si O O Si Si Si O O O O O O O Si Si O O Si O Si Si O Si O O O O O O O Si O O Si O Si O Si O Si O O O Si O O O Si O O Si Si O O O O O O Hf O O Hf O Hf O Hf O O Hf O O O O O O Hf O O Hf Hf O O Hf O Hf O O O O O O Hf Hf Hf O Hf O Hf Hf O Hf O O O O Hf O O O Hf Hf O O Hf O O O Hf O O Hf O O O Hf O O O O Sc O O O O O Ca O O Sc Ca O Sc O Ca Ca Sc", "tags": "111010011110011110000000011011011100110100001000111110100110100100001011222122221211212122112121111122112111112221121122112212211222121112221221111111111111111111", "positions_angstrom": [[10.268, 7.938, 12.771], [9.617, 9.445, 12.531], [5.932, 6.108, 9.328], [5.727, 4.44, 7.543], [5.593, 7.078, 14.375], [9.86, 3.636, 6.143], [4.069, 10.345, 7.881], [7.453, 7.667, 10.549], [0.792, 1.553, 12.139], [6.818, 3.782, 9.847], [6.008, 7.408, 12.744], [3.89, 1.062, 5.539], [5.192, 7.603, 6.327], [6.109, 0.848, 11.005], [0.734, 5.784, 10.654], [3.181, 5.838, 9.451], [1.604, 5.981, 9.429], [2.062, 2.992, 5.892], [9.553, 6.292, 6.301], [6.739, 4.906, 8.7], [4.602, 10.347, 6.336], [10.162, 10.208, 6.769], [0.714, 2.523, 8.079], [4.682, 3.587, 5.455], [3.867, 2.398, 7.797], [8.514, 9.77, 13.658], [2.367, 1.681, 12.422], [0.279, 1.008, 5.971], [8.87, 2.248, 9.275], [8.44, 8.656, 9.653], [3.622, 2.554, 6.178], [1.614, 6.674, 14.38], [4.957, 1.314, 12.049], [6.011, 8.161, 11.32], [6.201, 0.14, 6.504], [4.479, 6.776, 9.17], [0.072, 6.881, 14.079], [0.504, 1.537, 10.544], [4.22, 1.172, 8.823], [3.25, 0.984, 10.091], [7.399, 4.626, 5.567], [4.439, 8.884, 5.629], [8.222, 4.952, 8.014], [5.248, 6.187, 5.532], [5.721, 1.191, 9.464], [1.017, 6.368, 8.008], [5.783, 4.693, 5.95], [9.318, 7.638, 8.636], [9.814, 7.533, 15.334], [9.784, 3.854, 13.767], [3.274, 9.704, 12.21], [3.444, 0.685, 11.724], [0.28, 0.094, 12.697], [8.778, 4.847, 6.467], [6.292, 9.762, 11.306], [7.301, 9.563, 7.006], [8.658, 9.953, 6.228], [0.18, 2.809, 12.91], [4.375, 8.089, 14.736], [10.303, 7.266, 7.392], [7.44, 1.691, 11.412], [10.142, 0.188, 8.323], [4.367, 7.405, 7.697], [8.069, 2.961, 10.513], [7.586, 9.566, 8.609], [0.325, 8.695, 6.738], [10.347, 1.604, 9.09], [0.586, 2.57, 6.463], [8.895, 3.976, 11.37], [6.732, 8.081, 6.604], [9.256, 9.388, 10.867], [4.686, 7.852, 10.383], [8.751, 9.434, 21.531], [5.252, 6.711, 21.73], [1.753, 8.185, 23.116], [5.231, 5.542, 14.659], [3.494, 1.789, 23.54], [10.499, 0.348, 22.01], [5.245, 4.181, 21.533], [10.499, 5.597, 22.017], [7.049, 5.36, 19.698], [5.254, 8.184, 23.12], [3.437, 5.317, 19.917], [0.077, 5.389, 19.902], [7.0, 0.347, 22.017], [5.085, 7.811, 17.713], [6.998, 1.786, 23.545], [6.979, 2.811, 19.415], [0.002, 9.48, 23.483], [1.75, 6.71, 21.728], [8.616, 7.574, 17.75], [8.753, 3.839, 19.411], [1.748, 1.461, 21.724], [10.495, 0.076, 19.892], [8.746, 2.933, 23.121], [1.799, 9.272, 19.407], [3.383, 2.789, 19.447], [1.765, 7.774, 17.887], [6.86, 1.334, 17.758], [4.926, 5.194, 17.867], [1.746, 2.932, 23.117], [7.005, 9.48, 23.493], [3.512, 8.018, 19.753], [6.898, 8.076, 19.527], [3.501, 7.041, 23.54], [5.113, 0.04, 17.887], [5.174, 2.503, 17.782], [5.128, 3.792, 19.411], [0.036, 1.232, 18.239], [3.409, 6.617, 18.358], [10.498, 1.786, 23.541], [3.5, 5.597, 22.015], [8.751, 6.711, 21.729], [3.355, 1.531, 17.216], [1.711, 3.866, 19.344], [8.749, 1.464, 21.728], [0.021, 6.587, 18.236], [10.426, 8.073, 19.597], [3.504, 9.483, 23.491], [0.003, 7.038, 23.544], [8.812, 2.338, 17.724], [8.664, 9.135, 19.355], [5.257, 9.431, 21.535], [5.25, 1.46, 21.731], [7.06, 0.105, 19.701], [8.753, 8.184, 23.118], [6.999, 5.596, 22.018], [10.413, 3.9, 15.275], [1.727, 0.1, 17.884], [3.499, 0.347, 22.014], [6.989, 4.229, 23.494], [1.756, 9.432, 21.53], [1.509, 2.578, 17.607], [5.246, 2.935, 23.119], [3.477, 10.482, 19.958], [10.482, 2.749, 19.68], [5.183, 9.282, 19.462], [8.74, 4.183, 21.536], [7.004, 7.037, 23.545], [1.746, 4.182, 21.534], [6.809, 6.524, 18.031], [10.492, 4.229, 23.49], [3.495, 4.232, 23.491], [3.609, 3.057, 15.883], [1.798, 5.298, 17.817], [5.144, 9.378, 16.159], [3.591, 0.108, 15.763], [6.76, 7.724, 15.378], [6.852, 2.526, 16.0], [8.309, 3.323, 14.076], [7.132, 5.135, 16.614], [2.517, 9.036, 14.158], [9.094, 10.2, 17.647], [9.341, 4.918, 17.814], [5.414, 4.046, 16.078], [7.262, 1.308, 14.118], [9.869, 5.499, 13.407], [8.368, 8.845, 15.834], [6.935, 10.384, 16.034], [1.985, 4.528, 15.615], [9.151, 6.089, 11.376], [8.527, 3.78, 16.206]]}, "structure_after_r2SCAN": {"cell_angstrom": [10.5, 10.5, 29.0], "elements": "O Si O O Si O O O Si O O O Si Si O O Si O O Si Si Si O O O O O O O Si Si O O Si O Si Si O Si O O O O O O O Si O O Si O Si O Si O Si O O O Si O O O Si O O Si Si O O O O O O Hf O O Hf O Hf O Hf O O Hf O O O O O O Hf O O Hf Hf O O Hf O Hf O O O O O O Hf Hf Hf O Hf O Hf Hf O Hf O O O O Hf O O O Hf Hf O O Hf O O O Hf O O Hf O O O Hf O O O O Sc O O O O O Ca O O Sc Ca O Sc O Ca Ca Sc", "tags": "111010011110011110000000011011011100110100001000111110100110100100001011222122221211212122112121111122112111112221121122112212211222121112221221111111111111111111", "positions_angstrom": [[10.147, 7.928, 12.697], [9.554, 9.444, 12.464], [5.929, 6.104, 9.318], [5.727, 4.44, 7.543], [5.324, 7.044, 14.121], [9.86, 3.636, 6.143], [4.069, 10.345, 7.881], [7.448, 7.682, 10.471], [0.754, 1.502, 12.134], [6.856, 3.82, 9.873], [6.033, 7.383, 12.609], [3.89, 1.062, 5.539], [5.192, 7.603, 6.327], [6.092, 0.843, 10.944], [0.73, 5.772, 10.638], [3.19, 5.824, 9.416], [1.615, 5.954, 9.425], [2.062, 2.992, 5.892], [9.553, 6.292, 6.301], [6.739, 4.906, 8.7], [4.602, 10.347, 6.336], [10.162, 10.208, 6.769], [0.714, 2.523, 8.079], [4.682, 3.587, 5.455], [3.867, 2.398, 7.797], [8.388, 9.781, 13.492], [2.326, 1.708, 12.39], [0.279, 1.008, 5.971], [8.883, 2.284, 9.247], [8.448, 8.674, 9.631], [3.622, 2.554, 6.178], [1.372, 6.566, 14.249], [4.941, 1.289, 12.0], [6.011, 8.176, 11.24], [6.201, 0.14, 6.504], [4.479, 6.776, 9.17], [-0.164, 6.807, 13.992], [0.498, 1.461, 10.522], [4.22, 1.172, 8.823], [3.232, 1.085, 10.059], [7.399, 4.626, 5.567], [4.439, 8.884, 5.629], [8.222, 4.952, 8.014], [5.248, 6.187, 5.532], [5.729, 1.211, 9.409], [1.017, 6.368, 8.008], [5.783, 4.693, 5.95], [9.318, 7.638, 8.636], [9.553, 7.42, 15.249], [9.424, 3.816, 13.383], [3.16, 9.711, 12.009], [3.392, 0.713, 11.682], [0.283, 0.017, 12.669], [8.778, 4.847, 6.467], [6.296, 9.771, 11.221], [7.301, 9.563, 7.006], [8.658, 9.953, 6.228], [0.02, 2.703, 12.84], [4.129, 8.114, 14.273], [10.303, 7.266, 7.392], [7.436, 1.663, 11.329], [10.142, 0.188, 8.323], [4.367, 7.405, 7.697], [8.08, 2.945, 10.509], [7.586, 9.566, 8.609], [0.325, 8.695, 6.738], [10.347, 1.604, 9.09], [0.586, 2.57, 6.463], [8.961, 3.943, 11.362], [6.732, 8.081, 6.604], [9.266, 9.43, 10.795], [4.678, 7.898, 10.314], [8.231, 9.597, 21.016], [4.731, 6.874, 21.215], [1.232, 8.348, 22.6], [4.885, 5.52, 14.209], [2.973, 1.952, 23.024], [9.978, 0.512, 21.494], [4.724, 4.345, 21.018], [9.978, 5.761, 21.501], [6.5, 5.516, 19.181], [4.733, 8.348, 22.605], [2.936, 5.487, 19.411], [-0.48, 5.528, 19.388], [6.479, 0.51, 21.502], [4.528, 7.958, 17.234], [6.477, 1.95, 23.03], [6.481, 2.975, 18.957], [-0.519, 9.643, 22.968], [1.229, 6.874, 21.213], [8.097, 7.687, 17.344], [8.277, 4.026, 18.919], [1.228, 1.624, 21.208], [9.985, 0.218, 19.381], [8.225, 3.097, 22.605], [1.266, 9.39, 18.899], [2.889, 2.966, 19.034], [1.26, 7.926, 17.353], [6.341, 1.519, 17.449], [4.339, 5.335, 17.308], [1.226, 3.096, 22.602], [6.484, 9.644, 22.978], [2.972, 8.161, 19.255], [6.358, 8.231, 19.01], [2.981, 7.204, 23.024], [4.651, 0.181, 17.399], [4.656, 2.647, 17.365], [4.612, 3.997, 18.925], [-0.442, 1.383, 17.754], [2.869, 6.755, 17.843], [9.978, 1.949, 23.026], [2.979, 5.761, 21.499], [8.23, 6.874, 21.214], [2.889, 1.521, 16.789], [1.213, 4.005, 18.892], [8.228, 1.627, 21.212], [-0.481, 6.727, 17.666], [9.942, 8.198, 19.08], [2.983, 9.646, 22.976], [-0.518, 7.202, 23.029], [8.305, 2.42, 17.281], [8.172, 9.243, 18.894], [4.736, 9.595, 21.019], [4.729, 1.623, 21.216], [6.603, 0.262, 19.191], [8.232, 8.348, 22.602], [6.478, 5.759, 21.503], [9.926, 3.859, 14.949], [1.21, 0.206, 17.356], [2.978, 0.51, 21.498], [6.469, 4.392, 22.979], [1.235, 9.595, 21.015], [1.075, 2.694, 17.14], [4.725, 3.098, 22.604], [2.957, 10.651, 19.399], [9.985, 2.891, 19.184], [4.63, 9.388, 18.974], [8.22, 4.347, 21.021], [6.483, 7.2, 23.03], [1.226, 4.345, 21.019], [6.259, 6.673, 17.479], [9.971, 4.392, 22.975], [2.974, 4.395, 22.976], [3.168, 2.949, 15.39], [1.281, 5.424, 17.358], [4.742, 9.45, 15.73], [3.117, 0.061, 15.33], [6.39, 7.606, 15.26], [6.356, 2.543, 15.559], [7.919, 3.316, 13.643], [6.6, 5.078, 16.295], [2.185, 8.965, 13.887], [8.714, 10.24, 17.134], [8.89, 5.025, 17.284], [4.92, 4.029, 15.64], [6.939, 1.284, 13.878], [9.596, 5.521, 13.207], [8.036, 8.93, 15.594], [6.54, 10.342, 15.582], [1.502, 4.364, 15.356], [9.114, 6.131, 11.211], [8.036, 3.831, 15.768]]}, "run_times": ["melt and quench of 2 cells with the learned potential PET-MAD, 64 runs (162 atoms): 2,606 to 8,072 s each on 4 vCPUs (AMD EPYC, Intel Xeon).", "r²SCAN relaxation, 128 runs (162 atoms): 84 to 991 s each on 16 vCPUs (AMD EPYC, Intel Xeon).", "HSE06 single point, 4 runs (162 atoms): 425 to 813 s each on 16 vCPUs (AMD EPYC, Intel Xeon)."]}